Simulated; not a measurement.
{"formula": "C13H10O4", "space_group": "P-1", "property": "refractive index and optical absorption", "method": {"name": "r²SCAN+rVV10 by independent particles, moved to HSE06's gap, without excitons, local fields, phonons or spin–orbit coupling", "program": "dft", "known_error": "In our tests on three crystals of molecules or rare-gas atoms the refractive index was 6 to 9% too high, partly because their relaxed cells are denser than the measured ones."}, "notes": ["Local fields, which are strong in a molecule or a molecular ion, would lower the index most along its bonds, and can halve the birefringence, though they hardly changed a carbonate's.", "The onsets rest on HSE06's gap, which is too narrow in such crystals, and leave out excitons, which lower a real edge and so take back much of that error, or reverse it. In our two tests, that gap lay 0.3 and 0.4 eV above the measured edge of absorption.", "Coordinates of k are in the reciprocal axes of the conventional cell.", "The remaining notes are on the crystal's structure and ground state.", "In a crystal of molecules, the gap in r²SCAN+rVV10 was typically 35 to 45% narrower than by G₀W₀ in our tests."], "caution": "The crystal's structure or ground state is in some doubt; see the notes after the results.", "values": {"refractive_index_at_long_wavelengths": 1.89, "electronic_permittivity": 3.69, "refractive_index_at_589_nm": 2.04, "refractive_index_at_589_nm_by_polarisation": {"at 42° from b": 1.52, "at 23° from a": 1.91, "at 42° from c": 2.68}, "birefringence_at_long_wavelengths": 0.827, "birefringence_at_589_nm": 1.16, "abbe_number": 5.7, "onset_of_direct_absorption_at_1_per_μm_eV": 2.93, "onset_above_band_gap_eV": 0.06, "onset_of_direct_absorption_at_10_per_μm_eV": 3.02, "direct_absorption_at_589_nm_per_μm": 0, "efficiency_of_an_ideal_solar_cell_0.5_μm_thick_by_direct_absorption_percent": 5.3}, "structure": {"cell": {"a": 6.589, "b": 9.049, "c": 9.726, "alpha": 83.15, "beta": 68.56, "gamma": 69.08}, "sites": [["C", "2i", -0.0665, 0.2749, 0.4987], ["C", "2i", -0.0317, 0.3748, 0.3791], ["C", "2i", 0.013, 0.5901, 0.1481], ["C", "2i", 0.0359, 0.7085, 0.0327], ["C", "2i", 0.0893, 0.0914, 0.1368], ["C", "2i", 0.131, 0.2075, 0.0282], ["C", "2i", 0.2049, 0.44, 0.7805], ["C", "2i", 0.1179, 0.1944, 0.5467], ["C", "2i", 0.1979, 0.5088, 0.192], ["C", "2i", 0.1819, 0.3979, 0.3077], ["C", "2i", 0.2745, 0.9952, 0.1973], ["C", "2i", 0.3339, 0.214, 0.4764], ["C", "2i", 0.3656, 0.3152, 0.3589], ["H", "2i", 0.2367, 0.735, 0.4457], ["H", "2i", 0.0954, 0.1159, 0.6404], ["H", "2i", 0.2204, 0.8207, 0.9084], ["H", "2i", 0.2061, 1.0077, 0.3175], ["H", "2i", 0.2929, 0.2289, -0.0086], ["H", "2i", 0.3599, 0.5314, 0.1396], ["H", "2i", 0.3232, 0.8704, 0.1714], ["H", "2i", 0.4281, 0.0302, 0.1536], ["H", "2i", 0.4709, 0.6649, 0.6939], ["H", "2i", 0.5244, 0.8501, 0.4843], ["O", "2i", 0.101, 0.934, 0.8172], ["O", "2i", 0.2137, 0.547, 0.6664], ["O", "2i", 0.2364, 0.7332, 0.9867], ["O", "2i", 0.382, 0.3817, 0.8081]], "relaxed_in": "r²SCAN+rVV10", "starting_structure": "a measured one from the Crystallography Open Database"}, "ground_state": {"method": "r²SCAN+rVV10", "program": "dft", "energy_above_hull_meV_per_atom": 221, "magnetic_order": "none"}, "notes_on_the_results": {"notes": ["Every transition is moved up by 0.65 eV, which makes the least direct gap 2.92 eV, as in HSE06. The band gap in HSE06 is 2.86 eV, and without phonons nothing is absorbed between the two.", "The transition across r²SCAN+rVV10's least direct gap, at the zone-boundary point k = (0, 0, 0.5), is forbidden or nearly so: its Kane energy 2|p|²/m is under 0.01 eV. The first transition at that point whose mean Kane energy is 1 eV or more lies 0.16 eV higher. But absorption is strong just above that gap, so the transition across the least direct gap doesn't describe the edge.", "Some polarisation reaches 1 per μm at 2.92 eV, and each has done so by 3.50 eV. But they don't all reach it at once until 3.66 eV.", "Up to 10 eV, the mean ε₂, smoothed by 0.1 eV, has 5 peaks, of which the lowest in energy and the most prominent are 7.3 at 3.3 eV, 1.6 at 4.0 eV, 2.8 at 5.9 eV and 1.3 at 7.8 eV.", "The mean indices, the absorption, its onsets and the efficiency are from n and k averaged over the three principal polarisations, whose permittivities are the eigenvalues of the complex tensor. The electronic permittivity is the mean of those eigenvalues in the static limit, and so needn't be the mean index squared.", "Sunlight (AM1.5G) offers 2.7 mA/cm² above the band gap of 2.86 eV, of which a film 500 nm thick on a mirror, with no reflection at its front, absorbs 2.3 by direct transitions. With only the radiative loss of a perfect absorber with that gap, a film's efficiency would be 5.3%.", "The remaining notes are on the crystal's structure and ground state.", "The crystal's relaxation moved far from the starting structure.", "Its volume ends 7% smaller than in the measured structure from which it began. The calculation leaves out thermal and zero-point expansion."]}, "run_times": {"this_property": ["HSE06 single point with band energies (54 atoms, 24 k-points, bands at 5 k-points): 29 s on 32 vCPUs (AMD EPYC).", "r²SCAN+rVV10 single point with independent-particle optics (54 atoms, 45 k-points, 212 bands, k·p interpolation between the k-points): 52 s on 16 vCPUs (AMD EPYC).", "r²SCAN+rVV10 single point with independent-particle optics (54 atoms, 45 k-points, 1 k-point for the optics, 69 empty bands): 82 s on 16 vCPUs (Intel Xeon).", "Together these used 51 vCPU-minutes."]}}